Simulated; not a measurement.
{"film": "amorphous InGaZnO₄", "guest": "Sb", "method": "Plane-wave PAW DFT in our DFT code, at Γ, in fixed periodic cells with one added atom of the guest. Many starts were proposed by a learned potential, and r²SCAN found every structure here, with a cutoff of 330 eV, coarse grids and a held total spin. Energies are single points at those structures, with a free spin and the program's search for lower electronic states, in r²SCAN, r²SCAN+rVV10 and PBEsol at 570 eV, and in HSE06 and DD-PBE0 at 510 eV. (The cutoffs are smooth, and the program's warnings quote their upper ends, 10% higher.) Another method may prefer another site, spin or path than r²SCAN's. DD-PBE0 is PBE0 with 1/ε∞ of exact exchange, here 0.25. A full shell with a wide gap was tested for a magnetic state only in r²SCAN. There is no spin–orbit coupling, and no thermal or zero-point term. A cell's highest filled and lowest empty Kohn–Sham levels are given where they lie at the guest, shifted for its images, which can put them outside the gap.", "cells": "The film is modelled by 6 periodic cells, with no surface, which were chosen from 8 for a low energy and a wide gap. First the learned potential PET-MAD-S 1.6 quenched them from the melt at a median rate of about 60 K/ps, with springs to keep hot anions from pairing. r²SCAN, in an earlier build of our DFT code, then aged each by keeping whichever of over 100 local disturbances lowered it, and r²SCAN+rVV10 relaxed it to zero stress. This record uses 3 of them.", "check_against_measurements": "We found no measured energy of solution or charge level to check these against. Ten ions' bonds in silica, two silicate glasses and As₂Se₃ were a mean of 3.7% from those in X-ray absorption, and mostly too long, which missed our mark of 3%. The measured ions have compensating charges nearby, which these lack, and six are in a glass of another composition.", "known_errors": "Cells scatter by a median 0.14 eV, and in 10 trials another seed's first search moved the stablest energy by a mean of 0.15 eV (each about 6% of a typical one), and at worst by 0.65 eV. In cells four times as large, 9 energies at charge +1 moved by a mean of 0.02 eV (about 1%), 16 at +2 by 0.10 eV (2%), and 10 at higher charges by 0.25 eV (5%), and at worst by 0.53 eV. About a tenth of charged sites have a potential that is centred away from the guest, and can be further off. VASP's r²SCAN, at the same structures, differed from 21 energies of solution by a mean of 0.04 eV (1.5%). A search twice as hard found a site over 0.1 eV lower for 16 of 81 charges, and ended that much higher for 3. Real films have rarer and deeper sites, and other defects, than a few small cells do, and their density may differ.", "film_alone": {"atoms_in_a_cell": {"Ga": 15, "In": 15, "O": 60, "Zn": 15}, "density_g_per_cm3": 6.12, "r²SCAN_permittivity_at_Γ_as_a_median_of_three_cells": {"static": 12.6, "optical": 3.97}, "gap_at_Γ_eV": {"r²SCAN": 1.51, "r²SCAN+rVV10": 1.47, "PBEsol": 0.96, "HSE06": 2.66, "DD-PBE0": 3.38}}, "definitions": "An energy of solution is that of moving one atom from its own crystal (rhombohedral Sb, relaxed in each semilocal method on a dense mesh), or from the vacuum, to the lowest site found in a cell. Any electrons go to or from the middle of that method's gap. A real contact sets another Fermi level, and each eV higher adds the charge × 1 eV, so a negative energy needn't mean that the metal dissolves. A charge is the whole cell's, and needn't be the guest's oxidation state. Its images are corrected by Kumagai and Oba's scheme. Charges from −1 to +5 were tried. A learned potential relaxed over 100 starts in a cell, in its voids and its bonds, and at each charge r²SCAN relaxed the lowest few and some others. In cell 2 r²SCAN also started from low sites found there for Ta and Nb. The guest replaces no atom, so a slow reaction with the film could end lower. A charge has values only if r²SCAN leaves no loose electron, hole or spin in the film in at least half of the cells, though the film's own bonds may take up or give a pair of electrons. A level under 0 or over the gap lies in a band. Two of the film's atoms count as bonded up to 0.33 Å over their covalent radii's sum, unless both are Si, Ge, B or P and they share two or more N, O or C neighbours. A bond is listed as broken or made only if their distance also changes by over 0.5 Å, and a metal's contacts with metals, Si or Ge aren't listed.", "stablest_charge_at_mid-gap": {"r²SCAN": "+5", "r²SCAN+rVV10": "+5", "PBEsol": "+5", "HSE06": "+5", "DD-PBE0": "+5"}, "its_mean_energy_of_solution_eV": {"from_its_crystal": {"r²SCAN": -2.53, "r²SCAN+rVV10": -2.9, "PBEsol": -2.92}, "from_the_free_atom": {"r²SCAN": -5.07, "r²SCAN+rVV10": -5.69, "PBEsol": -6.02, "HSE06": -6.31, "DD-PBE0": -6.46}}, "references'_moments_μB": {"the_free_atom": 3.0}, "methods_agree_on": {"the_sign_from_its_crystal": true, "the_sign_from_the_free_atom": true}, "by_charge": {"+5": {"mean_from_its_crystal_eV": {"r²SCAN": -2.53, "r²SCAN+rVV10": -2.9, "PBEsol": -2.92}, "mean_from_the_free_atom_eV": {"r²SCAN": -5.07, "r²SCAN+rVV10": -5.69, "PBEsol": -6.02, "HSE06": -6.31, "DD-PBE0": -6.46}, "r²SCAN_lowest_sites": {"cell 1": {"from_its_crystal_eV": -1.06, "charge_correction_in_that_eV": 2.89, "film's_bonds_changed": {"broken": {"Ga–O": 1, "In–O": 4, "Zn–O": 1}, "made": {"Ga–O": 1, "In–O": 3}}, "neighbours_Å": "O 1.94, O 1.97, O 2.00, O 2.05, O 2.09, O 2.10", "guest's_Bader_charge_e": 3.02, "cell's_moment_μB": 0, "atoms_within_3.6_Å_of_the_guest_xyz": "O -0.99 -0.71 -1.50; O -1.16 1.39 0.76; O 1.77 0.56 0.74; O -0.72 -1.28 1.43; O 0.50 1.56 -1.29; O 1.14 -1.70 -0.45; O 0.57 0.58 3.09; Ga 0.68 -3.04 0.80; In 3.03 -1.14 0.43; Zn 2.06 2.56 -0.09; Ga -0.99 2.77 -1.50; Zn 1.36 0.81 -2.90; Ga -2.69 -0.07 -1.93; Zn 0.17 -2.26 -2.44; Zn -2.67 -1.64 1.23; In -0.20 2.41 2.37; O -3.51 -0.33 -0.18; Ga -0.61 -0.96 3.36"}, "cell 2": {"from_its_crystal_eV": -2.57, "charge_correction_in_that_eV": 2.0, "film's_bonds_changed": {"broken": {"Ga–O": 8, "In–O": 6, "Zn–O": 8}, "made": {"Ga–O": 4, "In–O": 5, "Zn–O": 8}}, "neighbours_Å": "O 1.98, O 1.99, O 1.99, O 2.04, O 2.05, O 2.05", "guest's_Bader_charge_e": 3.06, "cell's_moment_μB": 0, "atoms_within_3.6_Å_of_the_guest_xyz": "O -1.04 1.68 -0.13; O -0.29 -1.04 -1.66; O -1.61 -0.92 0.71; O 1.68 -1.11 0.34; O 1.42 1.09 -1.00; O 0.50 0.20 1.98; Ga 0.59 1.73 -2.57; In 3.14 0.51 0.20; Zn -2.07 -1.38 -2.25; Ga -3.33 -0.29 0.80; In 1.91 -1.43 2.49; Ga -0.21 1.37 3.17; O -1.19 1.50 -2.92; Zn -1.43 -2.47 2.02"}, "cell 3": {"from_its_crystal_eV": -3.96, "charge_correction_in_that_eV": 1.8, "film's_bonds_changed": {"broken": {"Ga–O": 17, "In–O": 20, "Zn–O": 23}, "made": {"Ga–O": 18, "In–O": 17, "Zn–O": 22}}, "neighbours_Å": "O 1.95, O 1.95, O 1.99, O 2.02, O 2.04, O 2.08", "guest's_Bader_charge_e": 3.06, "cell's_moment_μB": 0, "atoms_within_3.6_Å_of_the_guest_xyz": "O -1.13 1.35 0.82; O 1.71 0.28 0.91; O -0.57 -1.37 1.33; O -1.58 -0.63 -1.09; O 0.61 1.39 -1.37; O 0.88 -1.67 -0.88; In -1.12 -2.85 -0.16; In -3.13 0.68 -0.30; Zn -0.27 2.55 2.04; Ga 3.23 -0.60 0.08; Zn 1.98 2.59 -0.49"}}}}, "charges_with_no_value": {"−1": "In r²SCAN an electron lies in the film, away from the guest, in most or all of the cells.", "0": "In r²SCAN an electron lies in the film, away from the guest, in most or all of the cells.", "+1": "In r²SCAN an electron lies in the film, away from the guest, in most or all of the cells.", "+2": "In r²SCAN an electron lies in the film, away from the guest, in most or all of the cells.", "+3": "In r²SCAN an electron lies in the film, away from the guest, in most or all of the cells.", "+4": "In r²SCAN an electron lies in the film, away from the guest, in most or all of the cells."}, "doubts": ["Some of these results are doubtful; see the notes after them."], "notes_on_the_results": {"doubts": ["The search found the cell lower at mid-gap at charge +3 and +4, which has no value.", "At charge +5 in cell 2, the film ends 0.17 eV lower in r²SCAN once the guest is taken out again, and that gain isn't counted."]}, "run_times": ["the guest's starting places, by geometry alone, 3 runs: 7 to 9 s each on 4 vCPUs (AMD EPYC).", "relaxations with a learned potential, and not DFT, 42 runs (106 atoms): 4 to 22 s each on one shared H100.", "relaxations at each charge, in r²SCAN at the searches' cutoff, in our DFT code, 3 runs (106 atoms): 1,180 to 1,887 s each on 8 vCPUs (AMD EPYC, Intel Xeon).", "single points in r²SCAN, then r²SCAN+rVV10, then PBEsol, with the search for lower states, in our DFT code, 6 runs (105 to 106 atoms): 70 to 183 s each on 8 vCPUs (AMD EPYC, AMD EPYC 9755, Intel Xeon).", "single points in HSE06, then DD-PBE0, with the search for lower states, in our DFT code, 3 runs (105 atoms): 19 to 26 s each on one H200.", "relaxations of the film with the guest taken out, in r²SCAN at the searches' cutoff, in our DFT code, 4 runs (105 atoms): 123 to 474 s each on 4 vCPUs (AMD EPYC, AMD EPYC 9755).", "single points in r²SCAN, with the search for lower states, in our DFT code, 4 runs (105 atoms): 53 to 117 s each on 8 vCPUs (AMD EPYC 9755, Intel Xeon).", "single points in HSE06, then DD-PBE0, with the search for lower states, in our DFT code, 3 runs (106 atoms): 28 to 36 s each on one H100.", "relaxations at each charge, in r²SCAN at the searches' cutoff, in our DFT code, 2 runs (106 atoms): 2 to 106 s each on 4 vCPUs (AMD EPYC 9755).", "the free atom in r²SCAN, in our DFT code (1 atoms): 38 s on 8 vCPUs (AMD EPYC).", "the free atom in r²SCAN+rVV10, in our DFT code (1 atoms): 64 s on 8 vCPUs (AMD EPYC).", "the free atom in PBEsol, in our DFT code (1 atoms): 25 s on 8 vCPUs (AMD EPYC).", "the free atom in HSE06, in our DFT code (1 atoms): 30 s on 8 vCPUs (AMD EPYC).", "the free atom in DD-PBE0, in our DFT code (1 atoms): 47 s on 8 vCPUs (AMD EPYC).", "the guest's own crystal, relaxed in r²SCAN, in our DFT code (2 atoms): 23 s on 8 vCPUs (AMD EPYC).", "the guest's own crystal, relaxed in r²SCAN+rVV10, in our DFT code (2 atoms): 21 s on 8 vCPUs (AMD EPYC).", "the guest's own crystal, relaxed in PBEsol, in our DFT code (2 atoms): 15 s on 8 vCPUs (AMD EPYC)."]}